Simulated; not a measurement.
{"formula": "SrGeO3", "space_group": "P-1", "property": "vacancy", "of": {"defect": "Sr vacancy", "site": ["Sr", "2i", 0.4237, 0.8425, 0.9858], "charge": 0}, "method": {"name": "r²SCAN supercell, relaxed in a fixed cell", "program": "dft", "known_error": "In 25 pure metals the vacancy's energy was 0.3 eV from the measured one on average and up to 1.1 eV off, and five vacancies other than O's in compounds with a gap were 0.2 to 1.1 eV too low; no alloy or metallic compound was checked, and of magnetic compounds only two oxides, whose O vacancies were 0.3 and 0.9 eV too high."}, "notes": ["Those differ slightly, which adds to the error of any difference between the runs, and can by itself fail a check.", "It is in a supercell of 120 atoms that repeats every 11.7 Å.", "In the compound the chemical potential of Sr is at most its element's, and wherever it is lower, the vacancy costs less by as much.", "Only the neutral defect was calculated, though in a crystal with a gap a charged one may cost less.", "An element's sites are numbered in the order in which the structure lists them.", "The remaining notes are on the crystal's structure and ground state.", "The gap in r²SCAN is typically 20 to 30% too narrow, by our tests."], "caution": "Some of these results are doubtful; see the notes after them.", "structure": {"cell": {"a": 8.664, "b": 9.956, "c": 11.178, "alpha": 73.93, "beta": 89.95, "gamma": 77.87}, "sites": [["Sr", "2i", 0.0681, 0.1484, 0.1562], ["Sr", "2i", 0.1011, 0.1488, 0.5155], ["Sr", "2i", 0.2483, 0.4979, 0.0105], ["Sr", "2i", 0.2486, 0.5023, 0.5087], ["Sr", "2i", 0.4153, 0.8501, 0.3371], ["Sr", "2i", 0.4237, 0.8425, 0.9858], ["Ge", "2i", 0.0032, 0.4952, 0.7507], ["Ge", "2i", 0.1056, 0.7909, 0.2165], ["Ge", "2i", 0.2406, 0.2034, 0.861], ["Ge", "2i", 0.2546, 0.7949, 0.7108], ["Ge", "2i", 0.4, 0.2037, 0.359], ["Ge", "2i", 0.4972, 0.5068, 0.7487], ["O", "2i", 0.0037, 0.5866, 0.86], ["O", "2i", 0.0426, 0.4141, 0.4035], ["O", "2i", 0.0774, 0.8963, 0.635], ["O", "2i", 0.0903, 0.1094, 0.8434], ["O", "2i", 0.1234, 0.6265, 0.178], ["O", "2i", 0.1308, 0.7631, 0.3757], ["O", "2i", 0.1849, 0.3684, 0.7403], ["O", "2i", 0.2308, 0.8965, 0.1409], ["O", "2i", 0.2436, 0.76, 0.8708], ["O", "2i", 0.2507, 0.2393, 0.0035], ["O", "2i", 0.2732, 0.1024, 0.3294], ["O", "2i", 0.3148, 0.6288, 0.6745], ["O", "2i", 0.3675, 0.2398, 0.5009], ["O", "2i", 0.3836, 0.3672, 0.2382], ["O", "2i", 0.4015, 0.8937, 0.6467], ["O", "2i", 0.42, 0.0971, 0.8444], ["O", "2i", 0.4539, 0.5865, 0.3588], ["O", "2i", 0.4949, 0.4154, 0.903]], "relaxed_in": "r²SCAN", "starting_structure": "a measured one from the Crystallography Open Database"}, "values": {"formation_energy_with_its_atom_put_in_its_element_eV": 10.97, "the_same_with_no_atom_moved_eV": 11.68, "element_as": "fcc Sr (space group Fm-3m, ferromagnetic in r²SCAN, unlike the real metal; the moments lower that metal by about 8 meV per Sr atom)", "change_of_net_moment_muB": 2.0}, "ground_state": {"method": "r²SCAN", "program": "dft", "energy_above_hull_meV_per_atom": 0, "magnetic_order": "none"}, "notes_on_the_results": {"notes": ["Of the sites that DFT relaxed, the cheapest is Sr6.", "Relaxing moves the nearest atoms: 6 O by 0.14 to 0.31 Å outwards. The only distance that shortens by 0.4 Å or more, to under 3.6 Å, is O–O, from 2.99 to 2.45 Å.", "The crystal's gap in r²SCAN is 4.13 eV, and the vacancy leaves 1.0 empty states in it, about 0.8 eV above the valence band, and 1.0 empty states about 0.2 eV above the valence band. Its filled levels lie up to about 0.2 eV above the valence band.", "Many real oxides, nitrides and halides trap a hole on one or two anions beside a cation's vacancy, and a functional without exact exchange tends to spread it. So such a vacancy's empty levels may lie much deeper in the gap, and nothing here shows that it is a shallow acceptor.", "A learned potential (PET-OMat) gave DFT its first guesses, and found no other low minimum by pushing the atoms around this vacancy. From the undistorted crystal, DFT reached the same energy. 12 further starting structures for DFT, on three of the sites, had a new bond between two of the vacancy's anions. Those gave no clearly lower form. Also relaxed: Sr1 from a starting structure with bonded anions, 0.06 eV higher (its largest move is O's 1.15 Å, its shortest new contact is O–O at 1.48 Å and its highest filled level lies about 0.4 eV above the valence band); Sr1 from its first guess, 0.14 eV higher (its largest move is O's 0.40 Å and its shortest new contact is O–O at 2.54 Å); Sr6 from a starting structure with bonded anions, 0.15 eV higher (its largest move is O's 1.17 Å, its shortest new contact is O–O at 1.48 Å and its highest filled level lies about 0.4 eV above the valence band); Sr2 from its first guess, 0.21 eV higher; Sr2 from a starting structure with bonded anions, 0.28 eV higher; Sr5, 0.29 eV higher; Sr3, 0.54 eV higher; Sr4, 0.58 eV higher; Sr2 from a starting structure with bonded anions, 0.92 eV higher; Sr2 from a starting structure with bonded anions, 1.02 eV higher; Sr1 from a starting structure with bonded anions, 1.38 eV higher; Sr6 from a starting structure with bonded anions, 1.47 eV higher; and 3 more."]}, "run_times": {"this_property": ["The learned potential PET-OMat, relaxations of a supercell with a vacancy (119 atoms, 6 defect positions): 14 min on 16 vCPUs (AMD EPYC).", "r²SCAN relaxation in a fixed cell, 39 runs (4 k-points): from 40 s (120 atoms, 6 steps) to 4.9 min (119 atoms, spin-polarised, 16 steps) on 16 vCPUs (AMD EPYC), summing to 82 min.", "r²SCAN single point, 75 runs (119 atoms): from 50 s (4 k-points, spin-polarised) to 4.4 min (12 k-points, spin-polarised) on 16 vCPUs (AMD EPYC), summing to 1.7 h.", "r²SCAN single point, 2 runs (60 atoms): 11 s (8 k-points) and 27 s (24 k-points) on 16 vCPUs (AMD EPYC).", "r²SCAN single point, 8 runs (119 atoms, 4 k-points, spin-polarised): 4.4 to 6.7 min each on 16 vCPUs (AMD EPYC), summing to 40 min.", "Together these used 64 vCPU-hours.", "Its runs, timed or not, include those on the perfect crystal, but not any shared ones behind its element's energy."]}}